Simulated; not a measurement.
{"formula": "TiSnSe4", "space_group": "C2/m", "property": "Bader charges", "method": {"name": "r²SCAN+rVV10, with Bader's analysis of the density", "program": "our DFT code", "known_error": "In our tests on over 100 crystals, our DFT code's and VASP's mean charges of an element differed by 0.01 e in the median, and by about 0.3 e at most, in perchlorates, where our DFT code's match a calculation with all the electrons."}, "notes": ["Sites are numbered by element in the order of the structure's list, and are given only where an element's atoms differ by 0.05 e or more.", "A Bader charge is not an oxidation state: in a salt it's usually smaller, and in an alloy it also counts how the atoms share the space.", "Our own script averages the atoms' charges, and gives any maximum of the density on a bond between two like atoms of a non-metal or metalloid to those atoms.", "Electrons between the atoms, as in an electride, count as an atom's unless the density has a maximum there.", "The values leave out spin–orbit coupling."], "values": {"mean_charges_e": {"Ti": 1.75, "Sn": 1.36, "Se": -0.78}, "charges_of_unlike_sites_e": {"Se1": -0.73, "Se2": -0.82}, "mean_basin_volumes_Å3": {"Ti": 9.8, "Sn": 16.5, "Se": 30.0}}, "structure": {"cell": {"a": 13.681, "b": 3.685, "c": 6.552, "beta": 117.75}, "sites": [["Ti", "2a", 0, 0, 0], ["Sn", "2d", 0, 0.5, 0.5], ["Se", "4i", 0.1273, 0, 0.443], ["Se", "4i", 0.3755, 0, 0.0309]], "relaxed_in": "r²SCAN+rVV10", "starting_structure": "a calculated one from the Alexandria database"}, "ground_state": {"method": "r²SCAN+rVV10", "program": "our DFT code", "energy_above_hull_meV_per_atom": 66, "magnetic_order": "none"}, "run_times": {"this_property": ["Our DFT code, r²SCAN+rVV10 single point with Bader charges (6 atoms, 648 k-points): 13 s on 16 vCPUs (AMD EPYC)."]}}